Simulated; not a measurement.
{"formula": "MgNb2Rh3", "space_group": "P4/mmm", "property": "orbital make-up of the electronic states", "method": {"name": "r²SCAN, with Löwdin's projections of the states", "program": "our DFT code", "known_error": "In our tests on 61 crystals, our DFT code and VASP agreed within 0.05 eV on a centre and 1 point on a share nine times in ten, but another choice of orbitals often changes a share by 10 to 60% of itself, and typically moves a centre by 0.1 eV, or by 0.3 for an early metal's d and 0.7 for a metal's p."}, "notes": ["Our DFT code projects the states on free atoms' orbitals, made orthogonal by Löwdin's method, and our own script averages over energy, so counts and shares are approximate.", "A shell's centre is the mean energy of the middle 80% of its filled states, over all its element's atoms, and its marks are the means around their 10% and 90% points. Its count includes its share of the bonds, so a formally empty shell has one too.", "Energies are from the Fermi level, and states are counted down to −12 eV, or −17 for Nb 4d. A shell may have gaps between its marks, so its centre is a mean and needn't be a level. Weight in a distant band can pull a mark far out, and the centre too.", "Densities of states are of both spins, and are converged to about 5%, except beside narrow peaks and in dips. Those at the Fermi level are averaged over about 0.1 eV, so beside a steep edge they take in its tail.", "The rest of the states lies in shells that aren't named, such as most elements' outer s, or in no orbital, as between the atoms. Most metals' empty p shells aren't projected on, so their neighbours' counts and shares take in part of that weight."], "values": {"filled_shells": {"Nb 4d": {"electrons_per_atom": 4.1, "centre_eV": -2.69, "lower_mark_eV": -4.8, "upper_mark_eV": -0.3}, "Rh 4d": {"electrons_per_atom": 8.4, "centre_eV": -2.88, "lower_mark_eV": -4.6, "upper_mark_eV": -1.2}}, "states_at_the_fermi_level_per_eV_per_atom": 0.81, "mean_states_per_eV_per_atom_in_ranges_from_the_fermi_level": {"−1.5 to 0 eV": 0.77, "−0.3 to 0 eV": 0.88, "0 to 0.3 eV": 0.73, "0 to 1.5 eV": 0.67}, "shares_at_the_fermi_level_percent": {"Nb 4d": 53, "Rh 4d": 33, "the rest": 14}, "states_at_the_fermi_level_per_eV_per_atom_of_its_element": {"Nb 4d": 1.29, "Rh 4d": 0.54}}, "structure": {"cell": {"a": 2.944, "c": 10.69}, "sites": [["Mg", "1a", 0, 0, 0], ["Nb", "2g", 0, 0, 0.3244], ["Rh", "1d", 0.5, 0.5, 0.5], ["Rh", "2h", 0.5, 0.5, 0.1632]], "relaxed_in": "r²SCAN", "starting_structure": "a calculated one from the Alexandria database"}, "ground_state": {"method": "r²SCAN", "program": "our DFT code", "energy_above_hull_meV_per_atom": 43, "magnetic_order": "none"}, "notes_on_the_results": {"notes": ["Within 1.5 eV of the Fermi level the density of states, per eV and atom and averaged over about 0.1 eV, is highest (1.08) at the lower end of that range. Within 1.5 eV of the Fermi level it is lowest (0.49) at +1.10 eV."]}, "run_times": {"this_property": ["Our DFT code, r²SCAN single point with density of states (6 atoms, 576 k-points, 2,904-point k-mesh for the density of states): 44 s on 4 vCPUs (AMD EPYC)."]}}